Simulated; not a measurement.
{"material": "amorphous Ta₀.₈Zr₀.₂O₂.₄ on 4H-SiC", "family": "amorphous insulators on GaN and silicon carbide", "design": {"channel": "4H-SiC", "host": "Ta", "guest": "Zr", "share": 0.2, "nitrogen": 0}, "what": "one periodic stack of amorphous Ta₀.₈Zr₀.₂O₂.₄ and 4H-SiC(0001), with two interfaces", "formula": "Ta20Zr5C120H24O72Si120", "method": "Quenched from the melt with the learned potential PET-MAD, and partly relaxed in r²SCAN with the channel's inner planes held. The barriers use this stack's line-up, HSE06 edges for the channel, and dielectric-dependent PBE0 edges for the vibrating glass. The channel is two mirrored halves, whose backs are capped with hydrogen and face each other across a gap.", "check_against_measurements": {"summary": "Barriers for holes were compared with 18 photoemission values from three groups, mostly of simple oxides on GaN. A change of insulator within one group's values was 0.63 eV off, against 1.03 eV for predicting no change, but among the metal oxides alone it was hardly better than predicting no change. Barriers for electrons failed the same check (1.6 eV off, no better than no change), and oxynitrides, the interface's own dipole and the other properties are unchecked.", "properties": {"barrier for holes": {"bar": "missed, with an error in a change of 0.63 eV, where 0.5 was allowed and predicting no change gives 1.03", "least_change_taken_as_resolved": "0.65 eV"}}, "failed": {"barrier for electrons": "an error in a change of 1.63 eV, against a bar of 0.50 and 1.60 for predicting no change"}}, "known_limit": "Against 12 measured cases on GaN and SiC, ten of this method's conduction edges were within about 0.8 eV, as often high as low. MgO's was about 3 eV too low, and that of an oxide of Al and Ti 1.5 eV too high. So a change in the barrier for electrons between insulators was no better than predicting none.", "caveats": ["By our own rule, a cell is partly crystallised if its cations' strongest Bragg peak is over half a perfect crystal's. Glassy ones have 0.15 to 0.4 of it, and some lie between.", "The hybrid's gaps of these glasses can miss those of real films by about 2 eV either way. Silica's is 9.9 eV against a measured 8.9 (Afanas'ev and Stesmans, 2000), and MgO's barriers on GaN are 2.3 eV for holes and 0.1 for electrons, against a measured 1.2 and 2.8 (Supardan and colleagues, 2019)."], "quench_ps": 13.8, "partly_crystallised": false, "strongest_bragg_peak_of_the_cations": 0.4, "barriers_ev": {"electrons": 0.607, "holes": 1.819}, "r2scan_gap_at_one_k_point_ev": 2.475, "largest_force_left_ev_angstrom": 0.085, "structure_from_learned_potential": {"lattice_angstrom": [[9.228, 5.328, 0.0], [-9.228, 5.328, 0.0], [0.0, 0.0, 43.231]], "sites_fractional": [["Si", 0.0011, 0.5009, 0.6329], ["Si", 0.1692, 0.8325, 0.6334], ["Si", 0.0037, 0.0033, 0.6345], ["Si", 0.1703, 0.3323, 0.6346], ["Si", 0.3318, 0.6648, 0.633], ["Si", 0.3323, 0.1654, 0.634], ["Si", 0.5013, 0.5015, 0.6331], ["Si", 0.6684, 0.8325, 0.6332], ["Si", 0.5031, 0.0036, 0.6347], ["Si", 0.6698, 0.3326, 0.6338], ["Si", 0.8325, 0.6634, 0.6332], ["Si", 0.8324, 0.1647, 0.6345], ["C", 0.1674, 0.6664, 0.6184], ["C", 0.335, 0.0002, 0.6198], ["C", 0.168, 0.1662, 0.6189], ["C", 0.3338, 0.5001, 0.6188], ["C", 0.5, 0.834, 0.6203], ["C", 0.5015, 0.3324, 0.6204], ["C", 0.6684, 0.6666, 0.6187], ["C", 0.836, 0.0005, 0.6194], ["C", 0.6681, 0.167, 0.6191], ["C", 0.8337, 0.4982, 0.6186], ["C", 0.0012, 0.8338, 0.6207], ["C", 0.0012, 0.3325, 0.6205], ["Si", 0.1668, 0.6665, 0.5752], ["Si", 0.3337, 0.0001, 0.5759], ["Si", 0.1666, 0.1666, 0.5756], ["Si", 0.3331, 0.4999, 0.5755], ["Si", 0.4998, 0.8336, 0.576], ["Si", 0.5002, 0.3329, 0.576], ["Si", 0.667, 0.6667, 0.5754], ["Si", 0.8342, 0.0004, 0.5758], ["Si", 0.6669, 0.1668, 0.5757], ["Si", 0.833, 0.4993, 0.5753], ["Si", 0.0001, 0.8337, 0.5761], ["Si", 0.0001, 0.3329, 0.5762], ["C", 0.1667, 0.5, 0.5612], ["C", 0.3333, 0.8333, 0.5612], ["C", 0.1667, 1.0, 0.5612], ["C", 0.3333, 0.3333, 0.5612], ["C", 0.5, 0.6667, 0.5612], ["C", 0.5, 0.1667, 0.5612], ["C", 0.6667, 0.5, 0.5612], ["C", 0.8333, 0.8333, 0.5612], ["C", 0.6667, 1.0, 0.5612], ["C", 0.8333, 0.3333, 0.5612], ["C", 0.0, 0.6667, 0.5612], ["C", 0.0, 0.1667, 0.5612], ["Si", 0.1667, 0.5, 0.5174], ["Si", 0.3333, 0.8333, 0.5174], ["Si", 0.1667, 1.0, 0.5174], ["Si", 0.3333, 0.3333, 0.5174], ["Si", 0.5, 0.6667, 0.5174], ["Si", 0.5, 0.1667, 0.5174], ["Si", 0.6667, 0.5, 0.5174], ["Si", 0.8333, 0.8333, 0.5174], ["Si", 0.6667, 1.0, 0.5174], ["Si", 0.8333, 0.3333, 0.5174], ["Si", 0.0, 0.6667, 0.5174], ["Si", 0.0, 0.1667, 0.5174], ["C", 0.1667, 0.6667, 0.5028], ["C", 0.3333, 0.0, 0.5028], ["C", 0.1667, 0.1667, 0.5028], ["C", 0.3333, 0.5, 0.5028], ["C", 0.5, 0.8333, 0.5028], ["C", 0.5, 0.3333, 0.5028], ["C", 0.6667, 0.6667, 0.5028], ["C", 0.8333, 0.0, 0.5028], ["C", 0.6667, 0.1667, 0.5028], ["C", 0.8333, 0.5, 0.5028], ["C", 0.0, 0.8333, 0.5028], ["C", 0.0, 0.3333, 0.5028], ["Si", 0.1667, 0.6667, 0.4592], ["Si", 0.3333, 0.0, 0.4592], ["Si", 0.1667, 0.1667, 0.4592], ["Si", 0.3333, 0.5, 0.4592], ["Si", 0.5, 0.8333, 0.4592], ["Si", 0.5, 0.3333, 0.4592], ["Si", 0.6667, 0.6667, 0.4592], ["Si", 0.8333, 0.0, 0.4592], ["Si", 0.6667, 0.1667, 0.4592], ["Si", 0.8333, 0.5, 0.4592], ["Si", 0.0, 0.8333, 0.4592], ["Si", 0.0, 0.3333, 0.4592], ["C", 1.0, 0.5, 0.4447], ["C", 0.1667, 0.8333, 0.4447], ["C", 0.0, 0.0, 0.4447], ["C", 0.1667, 0.3333, 0.4447], ["C", 0.3333, 0.6667, 0.4447], ["C", 0.3333, 0.1667, 0.4447], ["C", 0.5, 0.5, 0.4447], ["C", 0.6667, 0.8333, 0.4447], ["C", 0.5, 1.0, 0.4447], ["C", 0.6667, 0.3333, 0.4447], ["C", 0.8333, 0.6667, 0.4447], ["C", 0.8333, 0.1667, 0.4447], ["Si", 1.0, 0.5, 0.4009], ["Si", 0.1667, 0.8333, 0.4009], ["Si", 0.0, 0.0, 0.4009], ["Si", 0.1667, 0.3333, 0.4009], ["Si", 0.3333, 0.6667, 0.4009], ["Si", 0.3333, 0.1667, 0.4009], ["Si", 0.5, 0.5, 0.4009], ["Si", 0.6667, 0.8333, 0.4009], ["Si", 0.5, 1.0, 0.4009], ["Si", 0.6667, 0.3333, 0.4009], ["Si", 0.8333, 0.6667, 0.4009], ["Si", 0.8333, 0.1667, 0.4009], ["C", 0.1667, 0.6667, 0.3863], ["C", 0.3333, 0.0, 0.3863], ["C", 0.1667, 0.1667, 0.3863], ["C", 0.3333, 0.5, 0.3863], ["C", 0.5, 0.8333, 0.3863], ["C", 0.5, 0.3333, 0.3863], ["C", 0.6667, 0.6667, 0.3863], ["C", 0.8333, 0.0, 0.3863], ["C", 0.6667, 0.1667, 0.3863], ["C", 0.8333, 0.5, 0.3863], ["C", 0.0, 0.8333, 0.3863], ["C", 0.0, 0.3333, 0.3863], ["H", 0.1667, 0.6667, 0.3616], ["H", 0.3333, 0.0, 0.3616], ["H", 0.1667, 0.1667, 0.3616], ["H", 0.3333, 0.5, 0.3616], ["H", 0.5, 0.8333, 0.3616], ["H", 0.5, 0.3333, 0.3616], ["H", 0.6667, 0.6667, 0.3616], ["H", 0.8333, 0.0, 0.3616], ["H", 0.6667, 0.1667, 0.3616], ["H", 0.8333, 0.5, 0.3616], ["H", 0.0, 0.8333, 0.3616], ["H", 0.0, 0.3333, 0.3616], ["Si", 0.9987, 0.505, 0.0005], ["Si", 0.1635, 0.8351, 0.0008], ["Si", 0.0054, 0.0063, 0.9978], ["Si", 0.1683, 0.3398, 0.0007], ["Si", 0.3319, 0.6722, 0.0006], ["Si", 0.3317, 0.173, 0.9982], ["Si", 0.4998, 0.5043, 0.0011], ["Si", 0.6679, 0.8414, 0.0001], ["Si", 0.4969, 0.0003, 0.9996], ["Si", 0.6665, 0.3344, 0.9974], ["Si", 0.8303, 0.6681, 0.0006], ["Si", 0.8384, 0.1725, 0.0001], ["C", 0.1657, 0.6704, 0.0154], ["C", 0.3318, 0.0048, 0.0136], ["C", 0.1672, 0.1717, 0.0144], ["C", 0.3335, 0.5052, 0.0147], ["C", 0.5003, 0.8368, 0.0149], ["C", 0.5009, 0.3357, 0.0135], ["C", 0.6656, 0.6722, 0.0142], ["C", 0.8376, 0.0047, 0.0137], ["C", 0.667, 0.168, 0.0128], ["C", 0.8294, 0.5001, 0.0146], ["C", 0.9985, 0.8373, 0.0142], ["C", 0.0016, 0.3387, 0.0148], ["Si", 0.1664, 0.6673, 0.0585], ["Si", 0.3331, 0.0012, 0.0578], ["Si", 0.1667, 0.1671, 0.058], ["Si", 0.3331, 0.5008, 0.0584], ["Si", 0.5001, 0.8339, 0.0583], ["Si", 0.5004, 0.3333, 0.0576], ["Si", 0.6664, 0.6677, 0.0582], ["Si", 0.8346, 0.0008, 0.0579], ["Si", 0.6667, 0.1671, 0.0575], ["Si", 0.8321, 0.4994, 0.058], ["Si", 0.9999, 0.8344, 0.058], ["Si", 0.0003, 0.3342, 0.0583], ["C", 0.1667, 0.5, 0.0727], ["C", 0.3333, 0.8333, 0.0727], ["C", 0.1667, 1.0, 0.0727], ["C", 0.3333, 0.3333, 0.0727], ["C", 0.5, 0.6667, 0.0727], ["C", 0.5, 0.1667, 0.0727], ["C", 0.6667, 0.5, 0.0727], ["C", 0.8333, 0.8333, 0.0727], ["C", 0.6667, 1.0, 0.0727], ["C", 0.8333, 0.3333, 0.0727], ["C", 0.0, 0.6667, 0.0727], ["C", 0.0, 0.1667, 0.0727], ["Si", 0.1667, 0.5, 0.1165], ["Si", 0.3333, 0.8333, 0.1165], ["Si", 0.1667, 1.0, 0.1165], ["Si", 0.3333, 0.3333, 0.1165], ["Si", 0.5, 0.6667, 0.1165], ["Si", 0.5, 0.1667, 0.1165], ["Si", 0.6667, 0.5, 0.1165], ["Si", 0.8333, 0.8333, 0.1165], ["Si", 0.6667, 1.0, 0.1165], ["Si", 0.8333, 0.3333, 0.1165], ["Si", 0.0, 0.6667, 0.1165], ["Si", 0.0, 0.1667, 0.1165], ["C", 0.1667, 0.6667, 0.1311], ["C", 0.3333, 0.0, 0.1311], ["C", 0.1667, 0.1667, 0.1311], ["C", 0.3333, 0.5, 0.1311], ["C", 0.5, 0.8333, 0.1311], ["C", 0.5, 0.3333, 0.1311], ["C", 0.6667, 0.6667, 0.1311], ["C", 0.8333, 0.0, 0.1311], ["C", 0.6667, 0.1667, 0.1311], ["C", 0.8333, 0.5, 0.1311], ["C", 0.0, 0.8333, 0.1311], ["C", 0.0, 0.3333, 0.1311], ["Si", 0.1667, 0.6667, 0.1747], ["Si", 0.3333, 0.0, 0.1747], ["Si", 0.1667, 0.1667, 0.1747], ["Si", 0.3333, 0.5, 0.1747], ["Si", 0.5, 0.8333, 0.1747], ["Si", 0.5, 0.3333, 0.1747], ["Si", 0.6667, 0.6667, 0.1747], ["Si", 0.8333, 0.0, 0.1747], ["Si", 0.6667, 0.1667, 0.1747], ["Si", 0.8333, 0.5, 0.1747], ["Si", 0.0, 0.8333, 0.1747], ["Si", 0.0, 0.3333, 0.1747], ["C", 1.0, 0.5, 0.1892], ["C", 0.1667, 0.8333, 0.1892], ["C", 0.0, 0.0, 0.1892], ["C", 0.1667, 0.3333, 0.1892], ["C", 0.3333, 0.6667, 0.1892], ["C", 0.3333, 0.1667, 0.1892], ["C", 0.5, 0.5, 0.1892], ["C", 0.6667, 0.8333, 0.1892], ["C", 0.5, 1.0, 0.1892], ["C", 0.6667, 0.3333, 0.1892], ["C", 0.8333, 0.6667, 0.1892], ["C", 0.8333, 0.1667, 0.1892], ["Si", 1.0, 0.5, 0.233], ["Si", 0.1667, 0.8333, 0.233], ["Si", 0.0, 0.0, 0.233], ["Si", 0.1667, 0.3333, 0.233], ["Si", 0.3333, 0.6667, 0.233], ["Si", 0.3333, 0.1667, 0.233], ["Si", 0.5, 0.5, 0.233], ["Si", 0.6667, 0.8333, 0.233], ["Si", 0.5, 1.0, 0.233], ["Si", 0.6667, 0.3333, 0.233], ["Si", 0.8333, 0.6667, 0.233], ["Si", 0.8333, 0.1667, 0.233], ["C", 0.1667, 0.6667, 0.2476], ["C", 0.3333, 0.0, 0.2476], ["C", 0.1667, 0.1667, 0.2476], ["C", 0.3333, 0.5, 0.2476], ["C", 0.5, 0.8333, 0.2476], ["C", 0.5, 0.3333, 0.2476], ["C", 0.6667, 0.6667, 0.2476], ["C", 0.8333, 0.0, 0.2476], ["C", 0.6667, 0.1667, 0.2476], ["C", 0.8333, 0.5, 0.2476], ["C", 0.0, 0.8333, 0.2476], ["C", 0.0, 0.3333, 0.2476], ["H", 0.1667, 0.6667, 0.2723], ["H", 0.3333, 0.0, 0.2723], ["H", 0.1667, 0.1667, 0.2723], ["H", 0.3333, 0.5, 0.2723], ["H", 0.5, 0.8333, 0.2723], ["H", 0.5, 0.3333, 0.2723], ["H", 0.6667, 0.6667, 0.2723], ["H", 0.8333, 0.0, 0.2723], ["H", 0.6667, 0.1667, 0.2723], ["H", 0.8333, 0.5, 0.2723], ["H", 0.0, 0.8333, 0.2723], ["H", 0.0, 0.3333, 0.2723], ["Ta", 0.6548, 0.2901, 0.914], ["O", 0.8002, 0.7232, 0.836], ["O", 0.8112, 0.4677, 0.8215], ["O", 0.8805, 0.0544, 0.9105], ["Zr", 0.352, 0.4513, 0.7999], ["O", 0.1552, 0.6808, 0.9135], ["Ta", 0.0097, 0.2325, 0.9311], ["O", 0.8457, 0.6636, 0.7764], ["O", 0.6637, 0.3229, 0.9591], ["Ta", 0.6914, 0.2781, 0.8294], ["O", 0.9614, 0.0682, 0.8216], ["O", 0.6921, 0.0295, 0.7245], ["O", 0.2015, 0.2823, 0.8263], ["O", 0.2369, 0.0709, 0.7364], ["O", 0.146, 0.0386, 0.8753], ["O", 0.3817, 0.516, 0.905], ["O", 0.5204, 0.6405, 0.7324], ["Ta", 0.163, 0.6741, 0.6992], ["O", 0.1541, 0.4947, 0.7199], ["Ta", 0.6452, 0.1526, 0.7045], ["O", 0.1761, 0.2162, 0.9148], ["O", 0.5725, 0.5674, 0.7906], ["O", 0.494, 0.3274, 0.9122], ["O", 0.0212, 0.6642, 0.8542], ["Ta", 0.2842, 0.7545, 0.775], ["O", 0.2989, 0.7738, 0.731], ["O", 0.3112, 0.1141, 0.813], ["O", 0.0979, 0.6655, 0.7897], ["Ta", 0.6503, 0.7362, 0.819], ["O", 0.0257, 0.0232, 0.9598], ["O", 0.3143, 0.6541, 0.6717], ["O", 0.4778, 0.98, 0.9621], ["O", 0.4873, 0.4982, 0.9633], ["O", 0.6576, 0.7819, 0.9008], ["O", 0.581, 0.2202, 0.7932], ["O", 0.3168, 0.1555, 0.6719], ["Ta", 0.3675, 0.3707, 0.9323], ["Ta", 0.1398, 0.0697, 0.8336], ["O", 0.5163, 0.0277, 0.6724], ["Ta", 0.9954, 0.2569, 0.8123], ["O", 0.3271, 0.6889, 0.9631], ["Ta", 0.7021, 0.6824, 0.7533], ["Zr", 0.0933, 0.548, 0.873], ["O", 0.3708, 0.9467, 0.7824], ["O", 0.5233, 0.1661, 0.7325], ["O", 0.1877, 0.3291, 0.6717], ["O", 0.6727, 0.8654, 0.9621], ["O", 0.8066, 0.1948, 0.8327], ["Ta", 0.0064, 0.3204, 0.7407], ["Ta", 0.3994, 0.1484, 0.7717], ["O", 0.1772, 0.8194, 0.6713], ["Zr", 0.8185, 0.9715, 0.7006], ["O", 0.1737, 0.3478, 0.9621], ["Ta", 0.3229, 0.8306, 0.9351], ["Ta", 0.471, 0.6842, 0.8763], ["Ta", 0.1408, 0.0082, 0.9215], ["O", 0.1564, 0.8294, 0.9625], ["Ta", 0.1955, 0.1594, 0.7041], ["O", 0.6756, 0.8349, 0.6705], ["O", 0.7143, 0.8355, 0.7813], ["O", 0.4739, 0.5642, 0.8423], ["O", 0.8154, 0.1494, 0.6721], ["O", 0.8622, 0.1851, 0.9623], ["O", 0.3724, 0.6565, 0.791], ["O", 0.2993, 0.6697, 0.8627], ["O", 0.8421, 0.3375, 0.7195], ["O", 0.3893, 0.3157, 0.7739], ["Zr", 0.3745, 0.5251, 0.7018], ["O", 0.0035, 0.5192, 0.6707], ["O", 0.3221, 0.1867, 0.9604], ["O", 0.9925, 0.8273, 0.9135], ["O", 0.69, 0.5128, 0.7275], ["O", 0.0225, 0.3663, 0.9039], ["O", 0.4693, 0.8431, 0.9073], ["O", 0.6859, 0.3338, 0.6728], ["O", 0.3079, 0.3362, 0.7218], ["O", 0.3036, 0.9876, 0.9164], ["O", 0.827, 0.463, 0.9059], ["O", 0.0108, 0.1623, 0.7227], ["O", 0.012, 0.0187, 0.6732], ["O", 0.1433, 0.3697, 0.7754], ["O", 0.0652, 0.4253, 0.8354], ["O", 0.8267, 0.6627, 0.9633], ["O", 0.8255, 0.6395, 0.6707], ["O", 0.9946, 0.5136, 0.9634], ["Ta", 0.6824, 0.9423, 0.9227], ["O", 0.5004, 0.5109, 0.6703], ["O", 0.9969, 0.6408, 0.7213], ["O", 0.8322, 0.8279, 0.726], ["Zr", 0.9539, 0.6372, 0.9339], ["O", 0.8821, 0.2476, 0.7752], ["O", 0.6098, 0.2587, 0.8684], ["O", 0.5927, 0.8366, 0.8462], ["Ta", 0.8193, 0.5076, 0.7014], ["Ta", 0.9456, 0.6847, 0.8151], ["O", 0.6706, 0.1227, 0.9142], ["O", 0.0622, 0.8882, 0.8136]]}, "structure_after_r2scan": {"lattice_angstrom": [[9.228, 5.328, 0.0], [-9.228, 5.328, 0.0], [0.0, 0.0, 43.231]], "sites_fractional": [["Si", 0.9999, 0.4989, 0.6329], ["Si", 0.1685, 0.831, 0.6335], ["Si", 0.0028, 0.0014, 0.6344], ["Si", 0.1695, 0.3305, 0.6348], ["Si", 0.3308, 0.6628, 0.633], ["Si", 0.3314, 0.1639, 0.6341], ["Si", 0.5006, 0.4998, 0.6333], ["Si", 0.6671, 0.8304, 0.6333], ["Si", 0.502, 0.0016, 0.6345], ["Si", 0.6684, 0.3306, 0.6337], ["Si", 0.8315, 0.6617, 0.6333], ["Si", 0.8313, 0.1628, 0.6346], ["C", 0.1665, 0.6649, 0.6185], ["C", 0.3341, 0.9988, 0.6199], ["C", 0.1672, 0.1648, 0.619], ["C", 0.3332, 0.4985, 0.6189], ["C", 0.499, 0.8322, 0.6204], ["C", 0.5006, 0.331, 0.6205], ["C", 0.6675, 0.665, 0.6188], ["C", 0.8349, 0.9987, 0.6195], ["C", 0.6673, 0.1654, 0.6191], ["C", 0.8328, 0.4968, 0.6187], ["C", 0.0004, 0.832, 0.6208], ["C", 0.0005, 0.3309, 0.6208], ["Si", 0.1666, 0.6663, 0.5753], ["Si", 0.3335, 0.9998, 0.5759], ["Si", 0.1665, 0.1663, 0.5757], ["Si", 0.333, 0.4996, 0.5756], ["Si", 0.4996, 0.8332, 0.576], ["Si", 0.5, 0.3326, 0.5761], ["Si", 0.6668, 0.6664, 0.5755], ["Si", 0.834, 0.0, 0.5759], ["Si", 0.6668, 0.1665, 0.5757], ["Si", 0.8329, 0.499, 0.5753], ["Si", 1.0, 0.8333, 0.5761], ["Si", 0.0, 0.3326, 0.5763], ["C", 0.1667, 0.5, 0.5612], ["C", 0.3333, 0.8333, 0.5612], ["C", 0.1667, 1.0, 0.5612], ["C", 0.3333, 0.3333, 0.5612], ["C", 0.5, 0.6667, 0.5612], ["C", 0.5, 0.1667, 0.5612], ["C", 0.6667, 0.5, 0.5612], ["C", 0.8333, 0.8333, 0.5612], ["C", 0.6667, 1.0, 0.5612], ["C", 0.8333, 0.3333, 0.5612], ["C", 0.0, 0.6667, 0.5612], ["C", 0.0, 0.1667, 0.5612], ["Si", 0.1667, 0.5, 0.5174], ["Si", 0.3333, 0.8333, 0.5174], ["Si", 0.1667, 1.0, 0.5174], ["Si", 0.3333, 0.3333, 0.5174], ["Si", 0.5, 0.6667, 0.5174], ["Si", 0.5, 0.1667, 0.5174], ["Si", 0.6667, 0.5, 0.5174], ["Si", 0.8333, 0.8333, 0.5174], ["Si", 0.6667, 1.0, 0.5174], ["Si", 0.8333, 0.3333, 0.5174], ["Si", 0.0, 0.6667, 0.5174], ["Si", 0.0, 0.1667, 0.5174], ["C", 0.1667, 0.6667, 0.5028], ["C", 0.3333, 0.0, 0.5028], ["C", 0.1667, 0.1667, 0.5028], ["C", 0.3333, 0.5, 0.5028], ["C", 0.5, 0.8333, 0.5028], ["C", 0.5, 0.3333, 0.5028], ["C", 0.6667, 0.6667, 0.5028], ["C", 0.8333, 0.0, 0.5028], ["C", 0.6667, 0.1667, 0.5028], ["C", 0.8333, 0.5, 0.5028], ["C", 0.0, 0.8333, 0.5028], ["C", 0.0, 0.3333, 0.5028], ["Si", 0.1667, 0.6667, 0.4592], ["Si", 0.3333, 0.0, 0.4592], ["Si", 0.1667, 0.1667, 0.4592], ["Si", 0.3333, 0.5, 0.4592], ["Si", 0.5, 0.8333, 0.4592], ["Si", 0.5, 0.3333, 0.4592], ["Si", 0.6667, 0.6667, 0.4592], ["Si", 0.8333, 0.0, 0.4592], ["Si", 0.6667, 0.1667, 0.4592], ["Si", 0.8333, 0.5, 0.4592], ["Si", 0.0, 0.8333, 0.4592], ["Si", 0.0, 0.3333, 0.4592], ["C", 1.0, 0.5, 0.4447], ["C", 0.1667, 0.8333, 0.4447], ["C", 0.0, 0.0, 0.4447], ["C", 0.1667, 0.3333, 0.4447], ["C", 0.3333, 0.6667, 0.4447], ["C", 0.3333, 0.1667, 0.4447], ["C", 0.5, 0.5, 0.4447], ["C", 0.6667, 0.8333, 0.4447], ["C", 0.5, 1.0, 0.4447], ["C", 0.6667, 0.3333, 0.4447], ["C", 0.8333, 0.6667, 0.4447], ["C", 0.8333, 0.1667, 0.4447], ["Si", 1.0, 0.5, 0.4009], ["Si", 0.1667, 0.8333, 0.4009], ["Si", 0.0, 0.0, 0.4009], ["Si", 0.1667, 0.3333, 0.4009], ["Si", 0.3333, 0.6667, 0.4009], ["Si", 0.3333, 0.1667, 0.4009], ["Si", 0.5, 0.5, 0.4009], ["Si", 0.6667, 0.8333, 0.4009], ["Si", 0.5, 1.0, 0.4009], ["Si", 0.6667, 0.3333, 0.4009], ["Si", 0.8333, 0.6667, 0.4009], ["Si", 0.8333, 0.1667, 0.4009], ["C", 0.1667, 0.6667, 0.3863], ["C", 0.3333, 0.0, 0.3863], ["C", 0.1667, 0.1667, 0.3863], ["C", 0.3333, 0.5, 0.3863], ["C", 0.5, 0.8333, 0.3863], ["C", 0.5, 0.3333, 0.3863], ["C", 0.6667, 0.6667, 0.3863], ["C", 0.8333, 0.0, 0.3863], ["C", 0.6667, 0.1667, 0.3863], ["C", 0.8333, 0.5, 0.3863], ["C", 0.0, 0.8333, 0.3863], ["C", 0.0, 0.3333, 0.3863], ["H", 0.1667, 0.6667, 0.3616], ["H", 0.3333, 0.0, 0.3616], ["H", 0.1667, 0.1667, 0.3616], ["H", 0.3333, 0.5, 0.3616], ["H", 0.5, 0.8333, 0.3616], ["H", 0.5, 0.3333, 0.3616], ["H", 0.6667, 0.6667, 0.3616], ["H", 0.8333, 0.0, 0.3616], ["H", 0.6667, 0.1667, 0.3616], ["H", 0.8333, 0.5, 0.3616], ["H", 0.0, 0.8333, 0.3616], ["H", 0.0, 0.3333, 0.3616], ["Si", 0.9984, 0.5027, 0.0009], ["Si", 0.1628, 0.8329, 0.0008], ["Si", 0.0045, 0.0038, 0.9983], ["Si", 0.1677, 0.3368, 0.0008], ["Si", 0.331, 0.669, 0.0009], ["Si", 0.3314, 0.1701, 0.999], ["Si", 0.4992, 0.5014, 0.0012], ["Si", 0.667, 0.8386, 0.0004], ["Si", 0.4952, 0.9969, 0.9997], ["Si", 0.6661, 0.3316, 0.9976], ["Si", 0.8298, 0.6657, 0.0007], ["Si", 0.8375, 0.1699, 0.0005], ["C", 0.1653, 0.6685, 0.0155], ["C", 0.331, 0.0023, 0.0138], ["C", 0.1666, 0.1694, 0.0147], ["C", 0.3331, 0.5028, 0.0147], ["C", 0.4996, 0.8343, 0.015], ["C", 0.5011, 0.3339, 0.0137], ["C", 0.665, 0.6698, 0.0141], ["C", 0.8366, 0.0022, 0.0139], ["C", 0.6659, 0.1652, 0.0128], ["C", 0.8291, 0.4981, 0.0147], ["C", 0.9979, 0.8349, 0.0141], ["C", 0.0013, 0.3368, 0.0149], ["Si", 0.1663, 0.667, 0.0586], ["Si", 0.3328, 0.0006, 0.0578], ["Si", 0.1664, 0.1667, 0.0581], ["Si", 0.333, 0.5004, 0.0584], ["Si", 0.4999, 0.8334, 0.0583], ["Si", 0.5005, 0.333, 0.0577], ["Si", 0.6662, 0.6672, 0.0581], ["Si", 0.8344, 0.0003, 0.0579], ["Si", 0.6664, 0.1664, 0.0575], ["Si", 0.8319, 0.499, 0.0581], ["Si", 0.9997, 0.8339, 0.058], ["Si", 0.0004, 0.3339, 0.0584], ["C", 0.1667, 0.5, 0.0727], ["C", 0.3333, 0.8333, 0.0727], ["C", 0.1667, 1.0, 0.0727], ["C", 0.3333, 0.3333, 0.0727], ["C", 0.5, 0.6667, 0.0727], ["C", 0.5, 0.1667, 0.0727], ["C", 0.6667, 0.5, 0.0727], ["C", 0.8333, 0.8333, 0.0727], ["C", 0.6667, 1.0, 0.0727], ["C", 0.8333, 0.3333, 0.0727], ["C", 0.0, 0.6667, 0.0727], ["C", 0.0, 0.1667, 0.0727], ["Si", 0.1667, 0.5, 0.1165], ["Si", 0.3333, 0.8333, 0.1165], ["Si", 0.1667, 1.0, 0.1165], ["Si", 0.3333, 0.3333, 0.1165], ["Si", 0.5, 0.6667, 0.1165], ["Si", 0.5, 0.1667, 0.1165], ["Si", 0.6667, 0.5, 0.1165], ["Si", 0.8333, 0.8333, 0.1165], ["Si", 0.6667, 1.0, 0.1165], ["Si", 0.8333, 0.3333, 0.1165], ["Si", 0.0, 0.6667, 0.1165], ["Si", 0.0, 0.1667, 0.1165], ["C", 0.1667, 0.6667, 0.1311], ["C", 0.3333, 0.0, 0.1311], ["C", 0.1667, 0.1667, 0.1311], ["C", 0.3333, 0.5, 0.1311], ["C", 0.5, 0.8333, 0.1311], ["C", 0.5, 0.3333, 0.1311], ["C", 0.6667, 0.6667, 0.1311], ["C", 0.8333, 0.0, 0.1311], ["C", 0.6667, 0.1667, 0.1311], ["C", 0.8333, 0.5, 0.1311], ["C", 0.0, 0.8333, 0.1311], ["C", 0.0, 0.3333, 0.1311], ["Si", 0.1667, 0.6667, 0.1747], ["Si", 0.3333, 0.0, 0.1747], ["Si", 0.1667, 0.1667, 0.1747], ["Si", 0.3333, 0.5, 0.1747], ["Si", 0.5, 0.8333, 0.1747], ["Si", 0.5, 0.3333, 0.1747], ["Si", 0.6667, 0.6667, 0.1747], ["Si", 0.8333, 0.0, 0.1747], ["Si", 0.6667, 0.1667, 0.1747], ["Si", 0.8333, 0.5, 0.1747], ["Si", 0.0, 0.8333, 0.1747], ["Si", 0.0, 0.3333, 0.1747], ["C", 1.0, 0.5, 0.1892], ["C", 0.1667, 0.8333, 0.1892], ["C", 0.0, 0.0, 0.1892], ["C", 0.1667, 0.3333, 0.1892], ["C", 0.3333, 0.6667, 0.1892], ["C", 0.3333, 0.1667, 0.1892], ["C", 0.5, 0.5, 0.1892], ["C", 0.6667, 0.8333, 0.1892], ["C", 0.5, 1.0, 0.1892], ["C", 0.6667, 0.3333, 0.1892], ["C", 0.8333, 0.6667, 0.1892], ["C", 0.8333, 0.1667, 0.1892], ["Si", 1.0, 0.5, 0.233], ["Si", 0.1667, 0.8333, 0.233], ["Si", 0.0, 0.0, 0.233], ["Si", 0.1667, 0.3333, 0.233], ["Si", 0.3333, 0.6667, 0.233], ["Si", 0.3333, 0.1667, 0.233], ["Si", 0.5, 0.5, 0.233], ["Si", 0.6667, 0.8333, 0.233], ["Si", 0.5, 1.0, 0.233], ["Si", 0.6667, 0.3333, 0.233], ["Si", 0.8333, 0.6667, 0.233], ["Si", 0.8333, 0.1667, 0.233], ["C", 0.1667, 0.6667, 0.2476], ["C", 0.3333, 0.0, 0.2476], ["C", 0.1667, 0.1667, 0.2476], ["C", 0.3333, 0.5, 0.2476], ["C", 0.5, 0.8333, 0.2476], ["C", 0.5, 0.3333, 0.2476], ["C", 0.6667, 0.6667, 0.2476], ["C", 0.8333, 0.0, 0.2476], ["C", 0.6667, 0.1667, 0.2476], ["C", 0.8333, 0.5, 0.2476], ["C", 0.0, 0.8333, 0.2476], ["C", 0.0, 0.3333, 0.2476], ["H", 0.1667, 0.6667, 0.2723], ["H", 0.3333, 0.0, 0.2723], ["H", 0.1667, 0.1667, 0.2723], ["H", 0.3333, 0.5, 0.2723], ["H", 0.5, 0.8333, 0.2723], ["H", 0.5, 0.3333, 0.2723], ["H", 0.6667, 0.6667, 0.2723], ["H", 0.8333, 0.0, 0.2723], ["H", 0.6667, 0.1667, 0.2723], ["H", 0.8333, 0.5, 0.2723], ["H", 0.0, 0.8333, 0.2723], ["H", 0.0, 0.3333, 0.2723], ["Ta", 0.6543, 0.2798, 0.9142], ["O", 0.7903, 0.7048, 0.8359], ["O", 0.8031, 0.4501, 0.8203], ["O", 0.8779, 0.0402, 0.9108], ["Zr", 0.3477, 0.4382, 0.7993], ["O", 0.1509, 0.6721, 0.9137], ["Ta", 0.008, 0.218, 0.9319], ["O", 0.8406, 0.6549, 0.7763], ["O", 0.6643, 0.3178, 0.9592], ["Ta", 0.6866, 0.2608, 0.829], ["O", 0.96, 0.0558, 0.8207], ["O", 0.6912, 0.0253, 0.7245], ["O", 0.1999, 0.2702, 0.8261], ["O", 0.232, 0.0629, 0.7361], ["O", 0.1445, 0.0295, 0.8755], ["O", 0.3777, 0.5037, 0.9052], ["O", 0.5155, 0.6323, 0.7324], ["Ta", 0.1603, 0.6711, 0.6988], ["O", 0.1488, 0.4883, 0.7205], ["Ta", 0.6442, 0.1476, 0.7039], ["O", 0.1763, 0.2049, 0.9153], ["O", 0.5668, 0.5568, 0.7899], ["O", 0.4945, 0.3191, 0.9125], ["O", 0.0088, 0.6426, 0.8543], ["Ta", 0.2766, 0.7384, 0.775], ["O", 0.2952, 0.7638, 0.7309], ["O", 0.3042, 0.098, 0.8125], ["O", 0.0892, 0.6478, 0.7894], ["Ta", 0.6439, 0.7239, 0.8191], ["O", 0.0248, 0.0202, 0.9601], ["O", 0.3106, 0.6486, 0.6717], ["O", 0.471, 0.9725, 0.9623], ["O", 0.4869, 0.4922, 0.9634], ["O", 0.6497, 0.7637, 0.9015], ["O", 0.5727, 0.1986, 0.7933], ["O", 0.3168, 0.1541, 0.6721], ["Ta", 0.367, 0.3603, 0.9331], ["Ta", 0.1364, 0.0565, 0.8338], ["O", 0.5136, 0.0223, 0.6724], ["Ta", 0.9935, 0.2455, 0.8122], ["O", 0.3242, 0.6816, 0.9633], ["Ta", 0.6976, 0.675, 0.753], ["Zr", 0.0849, 0.5326, 0.8742], ["O", 0.3607, 0.9297, 0.7825], ["O", 0.5203, 0.157, 0.7322], ["O", 0.1866, 0.3267, 0.6721], ["O", 0.6709, 0.8599, 0.9623], ["O", 0.8036, 0.1796, 0.8326], ["Ta", 0.0013, 0.3139, 0.7405], ["Ta", 0.3944, 0.1327, 0.7711], ["O", 0.1762, 0.818, 0.6716], ["Zr", 0.8165, 0.9667, 0.7003], ["O", 0.1742, 0.3403, 0.9622], ["Ta", 0.3206, 0.8215, 0.9352], ["Ta", 0.4633, 0.668, 0.8765], ["Ta", 0.1394, 0.9975, 0.9218], ["O", 0.1548, 0.8261, 0.9623], ["Ta", 0.1936, 0.1551, 0.704], ["O", 0.673, 0.8308, 0.6707], ["O", 0.7091, 0.8259, 0.7817], ["O", 0.4676, 0.5502, 0.8422], ["O", 0.8133, 0.1458, 0.6722], ["O", 0.8646, 0.182, 0.9628], ["O", 0.3675, 0.6447, 0.7917], ["O", 0.2912, 0.6544, 0.8638], ["O", 0.8377, 0.3322, 0.7195], ["O", 0.3874, 0.3009, 0.7743], ["Zr", 0.3697, 0.5178, 0.7014], ["O", 0.0006, 0.515, 0.6709], ["O", 0.3237, 0.1818, 0.9611], ["O", 0.9894, 0.8187, 0.9136], ["O", 0.6878, 0.507, 0.7274], ["O", 0.0213, 0.3533, 0.905], ["O", 0.4645, 0.8307, 0.9073], ["O", 0.6841, 0.3297, 0.6727], ["O", 0.3055, 0.3308, 0.7225], ["O", 0.3028, 0.9798, 0.916], ["O", 0.8287, 0.4511, 0.906], ["O", 0.0083, 0.1564, 0.7228], ["O", 0.0102, 0.0153, 0.6732], ["O", 0.1401, 0.357, 0.7752], ["O", 0.0613, 0.4085, 0.8367], ["O", 0.8252, 0.6579, 0.9634], ["O", 0.8234, 0.638, 0.6709], ["O", 0.9936, 0.51, 0.9638], ["Ta", 0.6792, 0.9282, 0.9222], ["O", 0.4986, 0.5068, 0.6706], ["O", 0.9943, 0.6372, 0.7212], ["O", 0.8281, 0.8236, 0.7264], ["Zr", 0.9493, 0.6278, 0.9343], ["O", 0.8803, 0.2453, 0.7755], ["O", 0.6111, 0.2466, 0.8685], ["O", 0.5887, 0.8235, 0.847], ["Ta", 0.8173, 0.5041, 0.7009], ["Ta", 0.9381, 0.6679, 0.8149], ["O", 0.6675, 0.1106, 0.915], ["O", 0.0562, 0.8702, 0.8156]]}, "definitions": "The barrier for holes is the channel's valence edge less the insulator's, and that for electrons is the insulator's conduction edge less the channel's. By our own rule, the glass's valence edge passes over one filled level for every 20 anions, which in oxides usually puts it 0.2 to 0.7 eV under the highest, and with nitrogen can put it further. Its conduction edge passes over up to as many empty levels that are spread over fewer than ten atoms.", "run_times": ["r²SCAN and HSE06 on the channel's crystal (8 atoms): 8 s on 16 vCPUs (Intel Xeon).", "melt, quench and vibrations of the glass with PET-MAD, 6 runs (102 atoms): 1,715 to 2,335 s each on 4 vCPUs (AMD EPYC).", "r²SCAN relaxation of the glass in the DFT code, 6 runs (102 atoms): 155 to 706 s each on 16 vCPUs (AMD EPYC, Intel Xeon).", "levels of the glass in the DFT code, once with HSE06 and twice with dielectric-dependent PBE0, 6 runs (102 atoms): 249 to 494 s each on 16 vCPUs (AMD EPYC, Intel Xeon).", "melt and quench of the insulator on the channel with PET-MAD, 10 runs (265 atoms): 671 to 2,036 s each on 16 vCPUs (AMD EPYC, Intel Xeon).", "r²SCAN relaxation of the stack in the DFT code, 10 runs (361 atoms): 168 to 348 s each on 16 vCPUs (AMD EPYC, Intel Xeon)."]}